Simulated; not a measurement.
{"formula": "LaRuAl4Si2", "space_group": "P4/mmm", "property": "electric field gradients and quadrupole couplings", "method": {"name": "r²SCAN", "program": "dft", "known_error": "In our tests on 74 crystals, 83 quadrupole couplings of various elements lay typically 10% from the measured ones, and within 25% four times in five, though small ones can be far off."}, "notes": ["The gradients are for atoms at rest. Vzz is the tensor's principal value of largest size. A coupling is the size of eQVzz/h, for the isotope's tabulated quadrupole moment Q (Stone, IAEA, INDC(NDS)-0833, 2021)."], "caution": "Some of these results are doubtful; see the notes after them.", "values": {"sites": {"La": {"Vzz_1e21_V_per_m2": 6.33, "asymmetry": 0.0, "isotope": "139La", "quadrupole_coupling_size_MHz": 31.6, "highest_NQR_line_MHz": 6.76}, "Ru": {"Vzz_1e21_V_per_m2": -1.55, "asymmetry": 0.0, "isotope": "101Ru", "quadrupole_coupling_size_MHz": 17.2, "highest_NQR_line_MHz": 5.16}, "Al": {"Vzz_1e21_V_per_m2": 2.84, "asymmetry": 0.89, "Vzz_axis": "at right angles to c", "isotope": "27Al", "quadrupole_coupling_size_MHz": 10.1, "highest_NQR_line_MHz": 2.71}, "Si": {"Vzz_1e21_V_per_m2": 0.99, "asymmetry": 0.0}}}, "structure": {"cell": {"a": 4.208, "c": 8.238}, "sites": [["La", "1a", 0, 0, 0], ["Ru", "1b", 0, 0, 0.5], ["Al", "4i", 0, 0.5, 0.3359], ["Si", "2h", 0.5, 0.5, 0.1415]], "relaxed_in": "r²SCAN", "starting_structure": "a calculated one, made by putting other elements into a structure from the Materials Project or the Crystallography Open Database and relaxing it with the learned potential PET-OMat"}, "ground_state": {"method": "r²SCAN", "program": "dft", "energy_above_hull_meV_per_atom": 5, "magnetic_order": "none"}, "notes_on_the_results": {"notes": ["By Löwdin's projections, Al's p orbital along the axis of Vzz holds 0.57 electrons, and the two across it 0.71 each on average. These counts move charge from anions to cations, so they compare only between sites with like neighbours, and to about 0.03 electron. In our tests an imbalance of under 0.2 electron followed the gradient poorly.", "At La, Ru and Si, a coarser mesh of k-points may change the gradient by up to a quarter, or by 0.04 × 10²¹ V/m² where it is small.", "Where the asymmetry is near 1, Vzz's sign and axis say little."]}, "run_times": {"this_property": ["r²SCAN single point with electric field gradients (8 atoms, 2,700 k-points): 11 s on 16 vCPUs (AMD EPYC).", "r²SCAN single point with electric field gradients (8 atoms, 1,280 k-points): 15 s on 4 vCPUs (AMD EPYC).", "r²SCAN single point (8 atoms, 576 k-points): 12 s on 4 vCPUs (AMD EPYC).", "Together these used 4.7 vCPU-minutes."]}}